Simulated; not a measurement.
{"material": "amorphous Sb₃₄As₁₃Se₅₃", "nominal_atomic_percent": {"As": 13.0, "Sb": 34.0, "Se": 53.0}, "how_its_cells_were_made": "A learned potential (a NEP) cooled 6 melts of about 100 atoms (starting temperature 1200 K) at 0.7 K/ps, under 0.3 GPa, and another, PET-MAD, annealed them. VASP, in r²SCAN+rVV10 without spin, then relaxed each glass's atoms and volume at 0 K. The melts were cooled under a load, which was chosen to bring six trial glasses near their measured densities. So fast a quench leaves more disorder than a real glass has, and the composition may really crystallise or unmix.", "cell": "Number 2 of 6. One cell's values scatter about the glass's.", "atoms_in_the_cell": {"As": 13, "Sb": 35, "Se": 54}, "structure": {"method": "A learned potential's quench, last relaxed in r²SCAN+rVV10 by our DFT code.", "cubic_cell_side_angstrom": 14.491, "positions_angstrom": {"As": [[13.54, 3.19, 14.07], [0.7, 4.33, 6.1], [7.71, 8.27, 4.38], [11.3, 0.6, 5.75], [2.38, 8.14, 3.46], [14.14, 7.37, 8.81], [1.41, 12.64, 13.39], [9.74, 4.45, 3.14], [0.84, 1.93, 5.42], [3.82, 12.66, 13.88], [11.51, 0.68, 8.26], [4.45, 3.52, 8.26], [3.84, 8.96, 5.26]], "Sb": [[2.47, 3.92, 10.04], [10.92, 3.7, 14.42], [1.13, 11.29, 5.21], [12.58, 11.85, 2.92], [8.49, 13.58, 8.74], [8.31, 14.16, 14.26], [5.34, 6.62, 5.31], [10.15, 8.44, 3.09], [9.82, 4.03, 5.79], [3.37, 4.31, 5.93], [4.72, 12.64, 5.12], [7.91, 9.04, 8.41], [10.14, 11.4, 5.78], [0.27, 0.67, 2.24], [9.06, 3.81, 11.43], [7.71, 0.13, 3.43], [4.14, 0.31, 1.04], [6.04, 8.44, 12.11], [10.84, 6.6, 9.06], [0.85, 8.31, 0.74], [5.3, 4.06, 12.28], [1.41, 10.99, 11.26], [12.74, 10.88, 13.71], [13.29, 13.97, 11.1], [4.77, 0.84, 8.52], [6.98, 5.04, 8.39], [5.57, 12.4, 11.48], [0.28, 5.36, 3.63], [2.68, 9.11, 7.7], [9.78, 10.65, 11.4], [3.73, 10.97, 1.47], [13.34, 2.64, 8.41], [7.04, 3.23, 0.93], [13.22, 7.02, 12.52], [5.62, 7.33, 1.36]], "Se": [[7.73, 5.67, 2.82], [9.05, 1.53, 5.85], [12.28, 2.68, 5.15], [1.01, 1.28, 7.77], [6.09, 2.17, 3.09], [8.95, 6.83, 7.23], [3.14, 2.08, 4.66], [11.46, 6.17, 3.33], [13.29, 2.84, 1.95], [0.19, 5.3, 13.94], [1.08, 8.28, 12.61], [10.25, 11.26, 14.06], [7.13, 1.19, 9.61], [12.7, 8.65, 0.67], [6.36, 1.3, 13.61], [3.87, 10.63, 10.56], [7.3, 7.1, 13.91], [0.2, 7.86, 4.44], [7.72, 10.42, 5.68], [3.67, 5.86, 11.33], [10.01, 12.23, 3.28], [13.63, 2.04, 10.91], [10.31, 3.93, 9.16], [10.25, 1.82, 12.7], [10.32, 9.93, 8.62], [1.8, 6.65, 7.99], [6.95, 10.78, 12.99], [3.05, 13.48, 3.21], [9.39, 1.1, 1.69], [0.27, 10.11, 7.35], [3.89, 8.73, 14.42], [13.76, 5.58, 10.36], [1.7, 1.27, 0.21], [5.92, 0.17, 6.22], [13.63, 13.01, 5.06], [10.4, 5.65, 12.72], [12.37, 10.1, 11.24], [6.78, 9.42, 2.47], [6.65, 13.0, 1.53], [11.5, 9.3, 5.12], [6.62, 11.81, 9.05], [2.8, 5.78, 2.91], [2.75, 12.61, 6.78], [12.95, 13.28, 8.64], [12.61, 6.52, 7.14], [3.68, 2.14, 11.55], [4.64, 4.21, 0.3], [8.09, 7.56, 10.69], [9.67, 13.28, 11.03], [1.48, 13.72, 11.06], [5.33, 7.03, 7.85], [12.85, 13.75, 1.15], [6.99, 4.14, 5.99], [1.11, 10.9, 1.27]]}}, "density": {"method": "The volume that VASP's r²SCAN+rVV10 gave after the learned potential's quench.", "known_error": "It was about 4% under the measured density in 32 chalcogenide glasses and films.", "g_per_cm3": 5.18}, "thermal_conductivity": {"method": "Calculated by the harmonic theory of Allen and Feldman, in r²SCAN+rVV10 without spin, by our plane-wave PAW DFT code. That relaxed the cell's atoms again at its volume, to 0.003 eV/Å, and found its force constants by perturbation theory, at 300 eV and Γ. They were interpolated to 4×4×4 wavevectors, with the long-ranged forces of the Born charges. A mode's diffusivity sums its couplings to the others by the heat flux, and we gave that sum's delta function a Gaussian's standard deviation of 0.33 meV, which is four spacings of the lower half of the modes. The modes have Bose–Einstein statistics, and the structure is frozen at every temperature. Anharmonicity, the long free paths of sound waves, any electrons' heat and a film's interfaces are left out.", "known_error": "It usually reads low, and it failed its check on changes. For about 35 chalcogenide glasses and films at room temperature, it gave a median of about 0.75 of the measured value, and 0.6 to 1.15 for eight in ten. Most bulk selenides read about 0.7, as did Ge₂Sb₂Te₅, the best-measured film, while one laboratory's films and two Te-rich glasses mostly read high. It followed the changes among bulk Ge–Ga–Se glasses, but among like tellurides it did worse than assuming none. Other temperatures are unchecked, and many such glasses soften or crystallise below 600 K.", "at_300_k_w_per_m_k": 0.181, "along_x_y_and_z_at_300_k_w_per_m_k": [0.186, 0.174, 0.182], "by_temperature_w_per_m_k": {"100 K": 0.162, "150 K": 0.173, "200 K": 0.177, "250 K": 0.179, "300 K": 0.181, "400 K": 0.182, "500 K": 0.183, "600 K": 0.183}}, "dielectric_response": {"method": "Perturbation theory in r²SCAN+rVV10 by our DFT code, on one shifted k-point, with the ions' part from the harmonic modes at Γ. One soft mode can dominate that part in a cell.", "known_error": "These weren't checked against measurements, and defect levels in a quenched cell's gap can inflate them. In 99 chalcogenide cells the electronic constant was a median 6% above that of a method in VASP, and the static one 9%. In this cell, the program warned that the k-points may be too few for this response.", "electronic_dielectric_constant": 11.2, "static_dielectric_constant": 30.6, "mean_born_charges_e": {"As": 0.46, "Sb": 3.01, "Se": -2.06}}, "run_times": ["r²SCAN+rVV10 relaxation, perturbation theory with a field and Allen–Feldman sums in our DFT code (102 atoms): 1,333 s on 16 vCPUs (AMD EPYC)."]}